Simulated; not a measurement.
{"formula": "MnIn2O5", "space_group": "Pnma", "property": "a calculation that gave no result", "of": {"calculation": "magnetocrystalline anisotropy", "settings": {"functional": "r2SCAN", "self-consistent": false}}, "method": {"name": "magnetocrystalline anisotropy, for the crystal as relaxed in r²SCAN+U (U = 1.7 eV on Mn)", "program": "dft"}, "notes": ["The remaining notes are on the crystal's structure and ground state.", "In our tests on oxides, the gap in r²SCAN with a U missed measured ones by 0.5 eV on average, and was about as often too wide as too narrow.", "r²SCAN+U can choose the wrong magnetic order, or give one to a crystal that really has none."], "structure": {"cell": {"a": 7.084, "b": 3.539, "c": 14.528}, "sites": [["Mn", "4c", 0.0968, 0.25, 0.0712], ["In", "4c", 0.0991, 0.25, 0.4165], ["In", "4c", 0.177, 0.25, 0.7562], ["O", "4c", 0.238, 0.25, 0.1757], ["O", "4c", 0.3379, 0.25, 0.0043], ["O", "4c", 0.3751, 0.25, 0.3509], ["O", "4c", 0.432, 0.25, 0.5452], ["O", "4c", 0.4383, 0.25, 0.8264]], "relaxed_in": "r²SCAN+U (U = 1.7 eV on Mn)", "starting_structure": "a calculated one from the Alexandria database"}, "ground_state": {"method": "r²SCAN+U", "program": "dft", "energy_above_hull_meV_per_atom": 36, "magnetic_order": "antiferromagnetic"}, "notes_on_the_results": {"notes": ["The anisotropy is not settled, since the spins' response to spin–orbit coupling comes out unstable. An unstable response may be the method's fault, or the calculated collinear order may be no minimum."]}, "run_times": {"this_calculation": ["r²SCAN single point with force-theorem magnetic anisotropy, stopped by an error, 3 runs (32 atoms, 30 k-points, spin-polarised): 94 s to 3.3 min each on 16 vCPUs (AMD EPYC), summing to 6.7 min."]}}